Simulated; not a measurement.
{"property": "binding of a point defect to a dislocation", "host": "ZnS", "host_structure": "zinc-blende", "dislocation": "perfect screw dislocation", "burgers_vector": "1/2⟨110⟩, 3.81 Å long", "line": "⟨110⟩", "form": "shuffle set, in the middle of a six-membered ring (rings as seen along the line)", "defect": "F in place of S", "series": ["Substitutes for S, and its vacancy, at the perfect screw dislocation (shuffle set) in ZnS, by defect", "F in place of S at the dislocations of ZnS, by dislocation"], "definition": "The defect's energy in the perfect crystal less that at its best place found at the core, each over the same cell without it, so that a positive value means attraction. The defect is defined by the atoms added and removed, and may take any shape. The main value has the Fermi level at the middle of each method's own gap, and on each side the charge that HSE06 makes stable there, among those found. The cores' own bands keep their filling.", "cell": "A periodic cell of 576 atoms, 15.2 Å long along the line, has two straight dislocations of opposite sign. Each lies 19 Å from the nearest other, and the cell was strained to cancel its mean stress, except along the line. They were begun undissociated, and the cell is too small for widely split partials. One dislocation takes the defect.", "method": "Plane-wave PAW DFT in our DFT code, at 0 K, with no vibrations or spin–orbit coupling. Every run has a cutoff of 330 eV (the middle of its fade, and below the program's default for many elements) and Gaussian smearing of 0.01 eV. r²SCAN relaxed the structures, at its own lattice. The values in HSE06 and a dielectric-dependent r²SCAN hybrid (18.4% exact exchange, which is 1/ε∞ in r²SCAN) are single points on those. Each supercell's energy follows our DFT code's search for lower electronic states, magnetic ones included. The reference is a perfect supercell of 576 atoms with the same length along the line. Forces are under 0.02 eV/Å, at the k-point (¼, ¼, ¼). Charged cells have Kumagai and Oba's correction, with r²SCAN's static permittivity (a mean of 8.5), and the two cells are aligned by the potential at the atoms farthest from the cores. A charge counts only where our own test finds its carriers bound to the defect, and not spread through the cell or along a core. A carrier that only a hybrid's own relaxation would trap is missed.", "search": "At the core the learned potential PET-MAD made 56 relaxations, from unlike sites and from random leaps. At each charge of the main search another learned potential relaxed 36 starts. DFT relaxed 24 structures: the lowest of those and some sites picked for their strain or bonding, and at other charges its own lowest and some with a bond opened. The perfect crystal was searched likewise, with 21 in DFT.", "known_errors": "This kind of calculation missed its small check against measurements. In Si, r²SCAN binds neutral O 44% and neutral B 90% more strongly than measured, and neutral Au 53% more weakly, though measurements average over sites. A weaker check of sites, mostly against images of nitride alloys, passed with 9 of 10: in eight cases in GaN, AlN and diamond (four from one experiment) r²SCAN puts the solute on the observed side of the core, as its size alone would, and in GaN it picks the dislocation that gathers more Al, but not the one that gathers more Mg. Binding energies in other hosts, and the charge levels, are unchecked. In 15 repeats, a cell with 1.8 times the atoms changed r²SCAN's binding by 0.025 eV (3%) on average, and by up to 0.08 eV (20%) for a charged dopant in GaAs. In 5, a longer line changed it by 0.016 eV (1%) on average. In 29 random cases, two searches from different seeds, one twice as wide and neither with exchanges of atoms, gave main values within 0.05 eV in 25. For a vacancy and an interstitial in SiC they differed by 0.6 and 0.7 eV (19 and 66%). In 6 cases the energy at some charge differed by over 0.1 eV, so the other charges and the levels are less sure. On 67 bindings in 14 semiconductors, r²SCAN in VASP differed by 0.024 eV (2%) on average, and at most by 0.18 eV (43%), for Cu in InP. That leaves out five in which VASP ended in another spin state, and those in which it gave no value. In 58 tests of r²SCAN, PBEsol and RPBE on small cells, these settings gave forces within 0.5% of those at 600 eV with the default cores.", "doubts": ["Some of these results are doubtful; see the notes after them."], "charge": {"at_the_core": 1, "in_the_perfect_crystal": 1}, "binding_energy_eV": {"r²SCAN": 1.07, "HSE06": 0.97, "dielectric-dependent r²SCAN hybrid": 1.08}, "agreement": "All find attraction. They span 0.11 eV, or 11% of their mean size.", "by_charge": {"+1": {"r²SCAN at the core": "3 Zn at 2.03–2.23 Å, 0.0 μB", "r²SCAN in the perfect crystal": "2 Zn at 2.05–2.06 Å, 0.0 μB", "binding_eV": {"r²SCAN": 1.07, "HSE06": 0.97}}, "0": {"r²SCAN at the core": "3 Zn at 2.07–2.16 Å, 1.0 μB", "r²SCAN in the perfect crystal": "2 Zn at 2.03 Å, 1.0 μB", "binding_eV": {"r²SCAN": 1.52}}, "−1": {"r²SCAN at the core": "3 Zn at 2.04–2.18 Å, 0.0 μB", "r²SCAN in the perfect crystal": "2 Zn at 1.95 Å, 0.0 μB", "binding_eV": {"r²SCAN": 1.6, "HSE06": 1.47}}, "−3": {"r²SCAN at the core": "leaves electrons in a band", "r²SCAN in the perfect crystal": "leaves electrons in a band"}}, "charge_levels": {"about": "Transitions between the charges that count, in eV above the perfect crystal's valence edge, so with no shallow, hydrogen-like ones. HSE06 has only the charges that r²SCAN makes stable, or nearly so, in or near its gap, at the core or in the crystal. The core's are given only within the window in which the clean core stays neutral, as judged by the clean array's bands and by opening a bond to trap two carriers. Here it's narrowed by a deeper trap, which separate runs found by relaxing a guest's charged form without the guest.", "r²SCAN": {"crystal's_gap": 2.71, "in_the_perfect_crystal": {"+1/−1": 2.08}, "window": [0.12, 2.52], "at_the_core": {"+1/−1": 1.82}, "binding_eV_with_the_Fermi_level_at_the_window's_ends": [1.07, 1.6]}, "HSE06": {"crystal's_gap": 3.38, "in_the_perfect_crystal": {"+1/−1": 2.64}, "window": [0.43, 3.19], "at_the_core": {"+1/−1": 2.39}, "binding_eV_with_the_Fermi_level_at_the_window's_ends": [0.97, 1.47]}}, "by_place": {"about": "r²SCAN's binding at each unlike place that it relaxed, with the charge +1 there and in the perfect crystal.", "columns": ["x from the core's middle (Å)", "y", "the clean site's volume (% over the crystal's)", "nearest atoms", "binding (eV)"], "rows": [[1.7, 1.2, 0.3, "3 Zn at 2.03–2.23 Å", 1.07], [-0.4, -1.9, 0.5, "3 Zn at 2.04–2.21 Å", 1.07], [2.8, -1.9, -2.6, "3 Zn at 2.11–2.20 Å", 0.99], [3.0, -2.1, -2.6, "2 Zn at 1.97 Å", 0.85], [-2.2, 1.1, 1.0, "2 Zn at 1.97–1.98 Å", 0.8], [-2.5, 1.8, 1.0, "2 Zn at 2.02 Å", 0.71], [-11.3, 7.5, 0.0, "3 Zn at 2.17–2.26 Å", 0.02, "between the dislocations"]]}, "structures_in_r²SCAN": {"about": "Of the main states. Atoms are given in Å from the guest, with z along the line, and at the core y normal to {111}. The crystal's nearest neighbours are 2.33 Å apart. A Löwdin charge depends on its basis, and suits only a comparison of the two places.", "clean_core": {"period_ang": 3.81, "in_7.62_ang_of_line": {"rings_of_3_4_5_or_7_atoms": {}, "atoms_without_their_four_usual_neighbours": {}}, "shortest_and_longest_bonds_ang": {"Zn–S": [2.28, 2.53]}, "least_and_greatest_bond_angle_deg": [91, 132]}, "at_the_core": {"ang_from_the_core's_middle": 2.1, "clean_site's_Voronoi_volume_percent_over_the_crystal's": 0.3, "clean_site's_neighbours": {"Zn": 4}, "electron's_potential_energy_at_the_clean_site_over_the_far_atoms'_eV": 0.1, "nearest_atoms": "3 Zn at 2.03–2.23 Å", "ang_off_its_site": 0.88, "host_atoms_that_moved_over_0.3_bonds": 1, "Lowdin_charge_e": -0.74, "moment_added_to_the_cell_muB": 0.0, "charge_correction_eV": 0.09, "atoms": ["F 0.00 0.00 0.00", "Zn -1.46 0.94 -1.05", "Zn 1.87 0.96 0.36", "Zn -0.21 -2.17 -0.49", "S -0.37 0.12 -3.09", "S 0.82 -2.79 1.49", "S 2.96 0.19 -1.54", "S -3.56 0.33 -0.09", "S 2.88 0.21 2.27", "S -1.53 3.27 -0.83", "S 1.69 3.26 0.75", "S -2.39 -2.73 -1.21", "S 0.92 -2.93 -2.35", "Zn 1.79 1.00 -3.36", "Zn -0.31 -2.03 3.40", "Zn 3.04 -2.09 1.81", "Zn -3.59 -1.98 0.60"]}, "in_the_perfect_crystal": {"nearest_atoms": "2 Zn at 2.05–2.06 Å", "ang_off_its_site": 0.43, "host_atoms_that_moved_over_0.3_bonds": 0, "Lowdin_charge_e": -0.75, "moment_added_to_the_cell_muB": 0.0, "charge_correction_eV": 0.1, "atoms": ["F 0.00 0.00 0.00", "Zn -0.92 0.93 1.58", "Zn 0.13 -2.04 -0.24", "Zn 2.75 1.15 -0.29", "Zn -1.14 1.15 -2.54", "S 0.18 0.23 3.49", "S 1.27 -2.84 1.61", "S -3.12 0.23 1.58", "S -2.04 -2.84 -0.30", "S -0.91 3.27 1.55", "S 1.24 -2.79 -2.15", "S 3.48 0.23 1.63", "S -3.16 0.23 -2.21", "Zn 0.17 -2.11 3.54", "Zn -3.16 -2.11 1.61", "S 2.36 3.37 -0.31", "S 3.46 0.24 -2.23", "S -0.92 3.38 -2.21", "S 0.19 0.24 -4.13"]}}, "notes_on_the_results": {"doubts": ["Atoms over two bonds from the defect moved by up to 0.7 Å, so the core has shifted or been rebuilt, and the value holds for one defect in each 15 Å of line."]}, "run_times": ["r²SCAN relaxation of the host alone in the dipole's cell, with a search for lower electronic states, in our DFT code (576 atoms): 40 s on one H100.", "a search of a defect's sites and shapes, with the learned potential PET-MAD, 2 runs (576 atoms): 254 to 271 s each on 16 vCPUs (AMD EPYC 9755).", "r²SCAN relaxation of the defect in the dipole's cell, with a search for lower electronic states, in our DFT code, 24 runs (576 atoms): 40 to 162 s each on one H100.", "relaxations with a learned potential, and not DFT, 8 runs (576 atoms): 4 to 11 s each on one shared H100.", "r²SCAN relaxation of the host after the guest has left, in the dipole's cell, with a search for lower electronic states, in our DFT code, 5 runs (576 atoms): 43 to 49 s each on one H100.", "HSE06 single point of the defect in the dipole's cell, with a search for lower electronic states, in our DFT code, 2 runs (576 atoms): 92 to 97 s each on one H100.", "HSE06 single point of the host alone in the dipole's cell, with a search for lower electronic states, in our DFT code (576 atoms): 89 s on one H100.", "r²SCAN relaxation of carriers that the clean core traps, in the dipole's cell, with a search for lower electronic states, in our DFT code, 2 runs (576 atoms): 45 to 57 s each on one H100.", "dielectric-dependent r²SCAN hybrid single point of the defect in the dipole's cell, with a search for lower electronic states, in our DFT code (576 atoms): 126 s on one H100.", "dielectric-dependent r²SCAN hybrid single point of the host alone in the dipole's cell, with a search for lower electronic states, in our DFT code (576 atoms): 123 s on one H100.", "r²SCAN relaxation of the host alone in the perfect supercell, with a search for lower electronic states, in our DFT code (576 atoms): 36 s on one H100.", "r²SCAN relaxation of the defect in the perfect supercell, with a search for lower electronic states, in our DFT code, 21 runs (576 atoms): 39 to 116 s each on one H100.", "HSE06 single point of the defect in the perfect supercell, with a search for lower electronic states, in our DFT code, 2 runs (576 atoms): 95 to 98 s each on one H100.", "HSE06 single point of the host alone in the perfect supercell, with a search for lower electronic states, in our DFT code (576 atoms): 92 s on one H100.", "dielectric-dependent r²SCAN hybrid single point of the defect in the perfect supercell, with a search for lower electronic states, in our DFT code (576 atoms): 125 s on one H100.", "dielectric-dependent r²SCAN hybrid single point of the host alone in the perfect supercell, with a search for lower electronic states, in our DFT code (576 atoms): 130 s on one H100."]}